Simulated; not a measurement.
{"formula": "Cs2Zr(IO3)6", "space_group": "R-3", "property": "spin–orbit splittings at the band edges", "method": {"name": "r²SCAN with spin–orbit coupling", "program": "dft", "known_error": "In our tests on 11 semiconductors with no atom heavier than tellurium, r²SCAN's split-off energies were typically 5% under the measured ones (in Carrier and Wei, arXiv:cond-mat/0403409), while its gaps are usually too narrow, and its spin splittings have had only one test against measurement (Sakano et al., arXiv:1205.3005)."}, "notes": ["The bands, and so the gap, were made self-consistent with spin–orbit coupling, with no atom moved.", "The crystal has an inversion, which with time reversal keeps every level twofold, so no band's spins are split.", "Coordinates of k are in the reciprocal axes of the conventional cell.", "The remaining notes are on the crystal's structure and ground state.", "The gap in r²SCAN is typically 20 to 30% too narrow, by our tests."], "structure": {"cell": {"a": 11.858, "c": 11.83}, "sites": [["Cs", "6c", 0, 0, 0.3377], ["Zr", "3a", 0, 0, 0], ["I", "18f", 0.0187, 0.398, 0.7788], ["O", "18f", 0.0371, 0.1537, 0.1076], ["O", "18f", 0.0362, 0.5793, 0.3574], ["O", "18f", 0.0601, 0.5416, 0.1297]], "relaxed_in": "r²SCAN", "starting_structure": "a measured one from the Crystallography Open Database"}, "values": {"r²SCAN_gap_without_the_coupling_eV": 3.87, "r²SCAN_gap_with_the_coupling_eV": 3.82, "valence_top_at": "Γ", "conduction_bottom_at": "near k = (0.92, −0.75, 0.42)", "valence_spin_splitting_meV": 0, "valence_spin_splitting_coefficient_α_eV_Å": 0, "conduction_spin_splitting_meV": 0, "conduction_spin_splitting_coefficient_α_eV_Å": 0}, "ground_state": {"method": "r²SCAN", "program": "dft", "energy_above_hull_meV_per_atom": 0, "magnetic_order": "none"}, "notes_on_the_results": {"notes": ["Without the coupling, neither edge is a threefold level that lies clear of the other bands, so no split-off energy is given."]}, "run_times": {"this_property": ["r²SCAN+SOC single point with band energies (27 atoms, 3×3×3 k-mesh, with a search for the band edges over many further k-points): 21 s on 16 vCPUs (AMD EPYC)."]}}